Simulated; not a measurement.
{"formula": "CdCr2Se4", "space_group": "Fd-3m", "property": "relaxed structure and ground state", "method": {"name": "RPBE", "program": "dft", "in_general": "The crystal is relaxed with density functional theory in a plane-wave PAW code, using RPBE, a GGA functional, with spin. DFT starts from a learned potential's guess (PET-MAD or PET-OMat) where that lies near the starting structure, and from the starting structure too where the guess goes far. A few collinear magnetic orders are tried wherever a moment survives, and the relaxation keeps the starting symmetry unless such an order lowers it. All this is at 0 K, for perfectly ordered crystals, without zero-point energy, spin–orbit coupling, a Hubbard U or long-range dispersion forces."}, "structure": {"origin_choice": 2, "cell": {"a": 10.992}, "sites": [["Cd", "8a", 0.125, 0.125, 0.125], ["Cr", "16d", 0.5, 0.5, 0.5], ["Se", "32e", 0.2658, 0.2658, 0.2658]], "relaxed_in": "RPBE", "starting_structure": "a measured one from the Crystallography Open Database", "before_relaxation": {"space_group": "Fd-3m", "origin_choice": 2, "cell": {"a": 10.74}, "sites": [["Cd", "8a", 0.125, 0.125, 0.125], ["Cr", "16d", 0.5, 0.5, 0.5], ["Se", "32e", 0.2644, 0.2644, 0.2644]]}}, "values": {"volume_Å3_per_atom": 23.71, "density_g_per_cm3": 5.32, "formation_energy_eV_per_atom": -0.55, "band_gap_eV": 0.56, "least_direct_gap_eV": 0.67, "magnetic_order": "ferromagnetic", "net_spin_moment_μB_per_formula_unit": 6.0, "largest_atomic_spin_moment_μB": 2.93}, "measured": ["Measured at an unlisted temperature: a = 10.740 Å (Raccah et al., Journal of Applied Physics, 1966; COD 9012053). The relaxed volume is 7.2% larger. In the measured cell, the relaxed fractional coordinates put every atom within 0.03 Å of its measured place."], "notes_on_the_results": {"notes": ["Relaxed CdCr₂Se₄: space group Fd-3m, 14 atoms in the primitive cell, 23.71 Å³ per atom, 5.32 g/cm³", "Neighbours: Cd has 4 Se at 2.68 Å [CdSe₄ tetrahedron]. Cr has 6 Se at 2.59 Å [CrSe₆ octahedron, angles 82 to 98°]. Se has 3 Cr at 2.59 Å and 1 Cd at 2.68 Å. The shortest Cr–Cr distance is 3.89 Å.", "Formation energy: −0.550 eV per atom, from hcp Cd (space group P6_3/mmc), antiferromagnetic bcc Cr (space group Im-3m) and trigonal Se (space group P3_121).", "Magnetism: ferromagnetic, with a net moment of 6.00 μB per formula unit (μ₀M = 0.421 T). The moments within atomic spheres, whose radii are about 0.4 of each atom's shortest bond and so grow with it, are Cr 2.93, Se −0.11 μB.", "This is the lowest state found from six collinear starts. On the structure relaxed from parallel spins, rougher runs with fewer k-points give the states these energies in meV per Cr, by the share of Cr–Cr pairs that are opposed: parallel, 0; 1/4 at 3.89 Å and half at 6.73 Å, +18.1; 1/3 at 3.89 Å and 2/3 at 6.73 Å, +23; 2/3 at 3.89 Å and 1/3 at 6.73 Å, +53. With each relaxed and with the full k-points, the best other state lies 17.8 meV per Cr higher. The list leaves out further states, from +62 up.", "Band gap (RPBE): 0.56 eV, from the top of the valence bands at a point near k = (0.25, 0.25, 0) in the majority spin to the bottom of the conduction bands at Γ in the other. At their nearest, the two edges' k-points lie 0.20 Å⁻¹ apart. The least direct gap within one spin is 0.67 eV, at Γ. Here k is in the reciprocal axes of the conventional cell."]}, "run_times": {"this_calculation": ["RPBE single point, 9 runs: from 18 s (14 atoms, 4×4×4 k-mesh, light settings) to 5.7 min (28 atoms, 32 k-points, spin-polarised, light settings) on 4 vCPUs (Intel Xeon), summing to 17 min.", "RPBE single point (28 atoms, 64 k-points, spin-polarised): 31 s on 16 vCPUs (Intel Xeon).", "RPBE relaxation (14 atoms, 4×4×4 k-mesh, spin-polarised, 5 steps): 84 s on 4 vCPUs (Intel Xeon).", "RPBE relaxation (28 atoms, 64 k-points, spin-polarised, 5 steps): 8.6 min on 16 vCPUs (Intel Xeon).", "RPBE single point with band energies (14 atoms, 128 k-points, bands at 33 k-points, spin-polarised): 14 s on 16 vCPUs (Intel Xeon).", "RPBE single point with band energies, 2 runs (14 atoms, 128 k-points, spin-polarised): 43 s (bands at 6 k-points) and 52 s (bands at 16 k-points) on 4 vCPUs (Intel Xeon).", "Together these used 3.8 vCPU-hours."]}}